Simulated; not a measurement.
{"subject": "rutile GeO₂ with Mo on 6.25% of the Ge sites (2.2×10²¹ cm⁻³)", "series": ["Dopants on 6.25% of the Ge sites of rutile GeO₂ (2.2×10²¹ cm⁻³)", "Mo on Ge in rutile GeO₂"], "host": {"name": "rutile GeO₂", "space_group": "P4_2/mnm", "conventional_vectors_ang": {"a": [4.412, 0.0, 0.0], "b": [0.0, 4.412, 0.0], "c": [0.0, 0.0, 2.87]}, "about": "Its lattice was relaxed beforehand in our DFT code, with r²SCAN.", "conduction_edge_at": "Γ", "valence_edge_at": "Γ"}, "cell": {"about": "One neutral dopant in a periodic cell with the undoped lattice, so the dopants form an ordered array, all of them substitutional, with no pairs, clusters or compensating defects. It doesn't show whether so much can be dissolved, or how much of it would be active in a real sample. In particular, one neutral dopant can't form a negative DX centre by taking another's electron.", "formula": "Ge15O32Mo", "nearest_dopants_apart_ang": 8.5, "vectors_ang": [[4.412, 4.412, 5.74], [-4.412, 4.412, -5.74], [-4.412, 4.412, 5.74]]}, "structure": {"method": "r²SCAN in VASP 6.6.1 (our patched build), on a k-mesh of 3×3×3, through Γ, with our own optimiser. PBEsol first relaxed 6 starts with no symmetry in a cell of 72 atoms: the dopant on its site, with its neighbours moved out or in, with a bond broken in either of two ways, and shaken. r²SCAN then relaxed the lowest few there, each with the symmetry that it nearly had, and the best once more with no symmetry and a bond stretched. That search was repeated in a cell of 48 atoms, where free electrons cost more, and its best form, if new, was tried too. The lowest, and up to five others that might be lower at this concentration, were then relaxed in this cell. A form with less symmetry is taken only if it's lower by about 0.03 eV. In r²SCAN, a dopant whose valence differs from the replaced atom's began with a moment, and unless one is given lost it, or was lower without it. A hybrid's own relaxation, which wasn't run, might trap a carrier that this leaves free.", "known_error": "The search can miss a lower form for a dopant with two or more spare electrons. ", "site": "Ge site, beside 6 O", "point_group": "mmm", "keeps_the_site's_symmetry": true, "dopant's_move_ang": 0.0, "bonds_ang": ["O 1.970", "O 1.970", "O 1.986", "O 1.986", "O 1.986", "O 1.986"], "moment_bohr_magnetons": 2.0, "the_replaced_atom's_bonds_ang": ["O 1.878", "O 1.878", "O 1.878", "O 1.878", "O 1.908", "O 1.908"], "atoms_near_the_dopant_ang": ["Mo 0.000 0.000 0.000", "O 1.393 1.393 0.000", "O -1.393 -1.393 0.000", "O -0.888 0.889 1.538", "O -0.888 0.889 -1.538", "O 0.889 -0.888 1.538", "O 0.888 -0.889 -1.538", "Ge 0.000 0.000 -2.906", "Ge 0.000 0.000 2.906", "O -3.044 1.336 0.000", "O -1.336 3.044 0.000", "O 1.336 -3.044 0.000", "O 3.044 -1.336 0.000", "O 1.350 1.350 -2.863", "O -1.350 -1.350 2.863", "O 1.350 1.350 2.863", "O -1.350 -1.350 -2.863", "Ge -2.213 2.213 1.446", "Ge -2.213 2.213 -1.446", "Ge 2.213 -2.213 1.446", "Ge 2.213 -2.213 -1.446", "Ge 2.233 2.233 1.443", "Ge 2.233 2.233 -1.443", "Ge -2.233 -2.233 1.443", "Ge -2.233 -2.233 -1.443", "O 0.865 3.560 1.432", "O 3.560 0.865 1.432", "O 0.865 3.561 -1.432", "O 3.560 0.865 -1.432", "O -3.560 -0.865 1.432", "O -0.865 -3.560 1.432", "O -3.560 -0.865 -1.432", "O -0.865 -3.560 -1.432"]}, "lattice_strain": {"method": "r²SCAN in VASP 6.6.1 (our patched build): the doped cell's stress, less the undoped cell's and corrected for the plane waves' cutoff and the forces left on its atoms, over the host's stiffness. This is the strain that would free the cell, to first order, averaged over the dopant's orientations. It includes the free carriers' own effect. The bands below are at the undoped lattice, and the gap's further change is the undoped host's under this strain, in r²SCAN.", "known_error": "Against measured lattices, for 17 dopants in Si, Ge, diamond, GaAs, GaSb and two oxides, the median error in the strain over the dopants' density was 0.25 Å³, or 9%, with every sign right, which passed our check. In those oxides, Nb's in SrTiO₃ was 1% too large, and Sn's in In₂O₃ 37% too small. It has no layered host.", "mean_linear_strain_percent": 0.516, "by_axis_percent": {"across c": 0.381, "along c": 0.786}, "linear_strain_over_the_dopants'_density_ang3": 2.31, "gap's_further_change_eV": -0.232}, "bands": {"method": "Each method is a self-consistent run in VASP 6.6.1 (our patched build) on the structure above, with a Gaussian smearing of 0.08 eV and no spin–orbit coupling. Our own script unfolds its orbitals by projecting them on the host's Bloch states. A doped cell's band edge is where most of the weight of the host's edge state has gone, so the dopant's own states may lie in the gap beyond it. Where the dopant splits degenerate states, an edge or valley is the mean of those that fold onto one k-point of the cell. Changes are from the same cell with no dopant, and an edge's own shift is against the mean potential at the cores of the host's atoms beyond the dopant's neighbours. A share on an atom is that of the weight within all the atoms' spheres. Carriers count as free where over half of their orbital (or 35%, if that gives a whole number of them) lies on the host's few states nearest the edge, or nearly all on its nearest dozen, and the edge itself holds some. Two filled orbitals that share one such state evenly count as one. The plane waves reach 430 eV, with the PAW files Ge_d_GW, Mo_sv and O_GW. The array folds host states near the conduction edge onto each other, and the dopant's self-consistent potential mixes them. The scattering potential is the root-mean-square matrix element between those that first become nearly level, about 1.89 eV from the edge and 0.90 Å⁻¹ apart, times the cell's volume. Where a second band is nearly level at the same wavevector, the mean includes the element with it too, which may be zero by symmetry. In the Born approximation the rate of scattering between them goes as its square. It isn't a mobility, and says nothing of scattering between other states. It's left out where the dopant mixes them strongly with further levels. Levels are from the doped cell's valence edge, and their ranges are over the k-points that were run. The dopant's own are the states with over a quarter of their weight on it, within the energies that were looked at.", "known_error": "Which of a dopant's carriers are bound, and its own levels, weren't checked against measurements, and one dopant in a cell can't be a mixture of charge states. Mo on 6.25% of In₂O₃'s In sites has no free electrons here in HSE06, though measured Mo-doped films have 2 to 5×10²⁰ cm⁻³. In our tests on F in ZnO and Al in Si, a cutoff of 620 eV with finer grids moved the meta-GGAs' change of gap, Fermi level and mass by at most 1%. For Al in 54 atoms of Si, a finer k-mesh moved HSE06's by 3%, 1% and under 1%. The array's shape matters. For 147 dopants in two shapes of cell, scaled to one concentration, r²SCAN's change of gap differed by a median of 0.012 eV (28% of it), and for one in ten by over 0.04 eV, or more than its own size. ", "HSE06, a screened hybrid": {"k_mesh": "2×2×2, shifted off Γ", "spin": "It was started with a moment, and the array's moments are all parallel. An edge's level is the two spins' mean.", "outcome": "It gives no free carriers.", "moment_bohr_magnetons": {"cell": 2.0, "in_the_dopant's_sphere": 1.68, "in_its_neighbours'": 0.04}, "undoped_gap_eV": 3.719, "gap_change_eV": 0.303, "conduction_edge": {"shift_eV": 0.282, "weight_kept_percent": 91, "on_the_dopant_percent": 0.8, "minority_spin_over_majority_eV": 0.022}, "valence_edge": {"shift_eV": -0.021, "weight_kept_percent": 99, "on_the_dopant_percent": 0.1, "minority_spin_over_majority_eV": 0.02}, "gap_between_the_cell's_filled_and_empty_bands_at_the_k_points_run_eV": 1.94, "scattering_potential_for_electrons_eV_ang3": 45.0, "impurity_bands_in_the_gap": [{"spin": "majority", "mean_eV": 1.01, "range_eV": [0.89, 1.08], "filled_percent": 100, "on_the_dopant_percent": 78, "on_its_neighbours_percent": 8, "can_hold_electrons": 1}, {"spin": "majority", "mean_eV": 1.99, "range_eV": [1.97, 2.07], "filled_percent": 100, "on_the_dopant_percent": 68, "on_its_neighbours_percent": 23, "can_hold_electrons": 1}], "dopant's_own_levels": [{"shell": "d", "lies": "in the gap", "spin": "majority", "mean_eV": 1.01, "range_eV": [1.0, 1.03], "filled_percent": 100, "on_the_dopant_percent": 78}, {"shell": "d", "lies": "in the gap", "spin": "majority", "mean_eV": 1.99, "range_eV": [1.97, 2.01], "filled_percent": 100, "on_the_dopant_percent": 68}, {"shell": "d", "lies": "in the conduction band", "spin": "majority", "mean_eV": 4.16, "range_eV": [4.15, 4.19], "filled_percent": 0, "on_the_dopant_percent": 79}, {"shell": "d", "lies": "in the conduction band", "spin": "minority", "mean_eV": 4.92, "range_eV": [4.8, 5.07], "filled_percent": 0, "on_the_dopant_percent": 75}, {"shell": "d", "lies": "in the conduction band", "spin": "minority", "mean_eV": 5.45, "range_eV": [5.37, 5.53], "filled_percent": 0, "on_the_dopant_percent": 72}], "energies_looked_at_eV": [-1.2, 7.5], "notes": ["The cell's own gap is narrower than that between these edges, since other states lie between them."]}, "r²SCAN, a meta-GGA": {"k_mesh": "6×6×6, shifted off Γ", "spin": "It was started with a moment, and the array's moments are all parallel. An edge's level is the two spins' mean.", "outcome": "It gives no free carriers.", "moment_bohr_magnetons": {"cell": 2.0, "in_the_dopant's_sphere": 1.65, "in_its_neighbours'": 0.06}, "undoped_gap_eV": 2.453, "gap_change_eV": 0.312, "conduction_edge": {"shift_eV": 0.279, "weight_kept_percent": 91, "on_the_dopant_percent": 0.9, "minority_spin_over_majority_eV": 0.024}, "valence_edge": {"shift_eV": -0.032, "weight_kept_percent": 99, "on_the_dopant_percent": 0.2, "minority_spin_over_majority_eV": 0.016}, "gap_between_the_cell's_filled_and_empty_bands_at_the_k_points_run_eV": 0.634, "scattering_potential_for_electrons_eV_ang3": 44.0, "impurity_bands_in_the_gap": [{"spin": "majority", "mean_eV": 1.04, "range_eV": [0.93, 1.12], "filled_percent": 100, "on_the_dopant_percent": 79, "on_its_neighbours_percent": 7, "can_hold_electrons": 1}, {"spin": "majority", "mean_eV": 2.05, "range_eV": [1.97, 2.12], "filled_percent": 100, "on_the_dopant_percent": 69, "on_its_neighbours_percent": 21, "can_hold_electrons": 1}], "dopant's_own_levels": [{"shell": "d", "lies": "in the gap", "spin": "majority", "mean_eV": 1.04, "range_eV": [0.94, 1.12], "filled_percent": 100, "on_the_dopant_percent": 79}, {"shell": "d", "lies": "in the gap", "spin": "majority", "mean_eV": 2.05, "range_eV": [1.97, 2.11], "filled_percent": 100, "on_the_dopant_percent": 69}, {"shell": "d", "lies": "in the conduction band", "spin": "majority", "mean_eV": 2.82, "range_eV": [2.77, 2.85], "filled_percent": 0, "on_the_dopant_percent": 76}, {"shell": "d", "lies": "in the conduction band", "spin": "minority", "mean_eV": 3.62, "range_eV": [3.43, 3.75], "filled_percent": 0, "on_the_dopant_percent": 78}, {"shell": "d", "lies": "in the conduction band", "spin": "minority", "mean_eV": 4.2, "range_eV": [4.06, 4.32], "filled_percent": 0, "on_the_dopant_percent": 66}], "energies_looked_at_eV": [-1.2, 6.3], "notes": ["The cell's own gap is narrower than that between these edges, since other states lie between them."]}, "TASK, a meta-GGA made for band gaps": {"k_mesh": "6×6×6, shifted off Γ", "spin": "It was started with a moment, and the array's moments are all parallel. An edge's level is the two spins' mean.", "outcome": "It gives no free carriers.", "moment_bohr_magnetons": {"cell": 2.0, "in_the_dopant's_sphere": 1.78, "in_its_neighbours'": -0.07}, "undoped_gap_eV": 3.378, "gap_change_eV": 0.309, "conduction_edge": {"shift_eV": 0.27, "weight_kept_percent": 90, "on_the_dopant_percent": 0.9, "minority_spin_over_majority_eV": 0.037}, "valence_edge": {"shift_eV": -0.039, "weight_kept_percent": 99, "on_the_dopant_percent": 0.2, "minority_spin_over_majority_eV": 0.005}, "gap_between_the_cell's_filled_and_empty_bands_at_the_k_points_run_eV": 0.467, "conduction_band_at_the_level_that_one_electron_for_each_dopant_would_reach": {"slope_over_the_undoped_band's": 1.0, "with_only_the_seven_nearest_put_down_to_the_array": 0.97, "with_the_array's_own_slowing": 0.92, "weight_kept_percent": 88, "on_the_dopant_percent": 2.8, "mostly_in_its_shell": "d", "on_the_replaced_atom_when_undoped_percent": 3.5}, "scattering_potential_for_electrons_eV_ang3": 41.0, "impurity_bands_in_the_gap": [{"spin": "majority", "mean_eV": 1.27, "range_eV": [1.17, 1.35], "filled_percent": 100, "on_the_dopant_percent": 80, "on_its_neighbours_percent": 7, "can_hold_electrons": 1}, {"spin": "majority", "mean_eV": 2.3, "range_eV": [2.23, 2.37], "filled_percent": 100, "on_the_dopant_percent": 70, "on_its_neighbours_percent": 21, "can_hold_electrons": 1}, {"spin": "majority", "mean_eV": 2.88, "range_eV": [2.83, 2.91], "filled_percent": 0, "on_the_dopant_percent": 76, "on_its_neighbours_percent": 20, "can_hold_electrons": 1}], "dopant's_own_levels": [{"shell": "d", "lies": "in the gap", "spin": "majority", "mean_eV": 1.27, "range_eV": [1.18, 1.35], "filled_percent": 100, "on_the_dopant_percent": 80}, {"shell": "d", "lies": "in the gap", "spin": "majority", "mean_eV": 2.3, "range_eV": [2.23, 2.36], "filled_percent": 100, "on_the_dopant_percent": 70}, {"shell": "d", "lies": "in the gap", "spin": "majority", "mean_eV": 2.88, "range_eV": [2.83, 2.91], "filled_percent": 0, "on_the_dopant_percent": 76}, {"shell": "d", "lies": "in the conduction band", "spin": "minority", "mean_eV": 4.48, "range_eV": [4.16, 4.9], "filled_percent": 0, "on_the_dopant_percent": 78}], "energies_looked_at_eV": [-1.2, 7.2], "notes": ["The cell's own gap is narrower than that between these edges, since other states lie between them."]}, "LAK, a meta-GGA made for gaps and bonding": {"k_mesh": "6×6×6, shifted off Γ", "spin": "It was started with a moment, and the array's moments are all parallel. An edge's level is the two spins' mean.", "outcome": "It gives no free carriers.", "moment_bohr_magnetons": {"cell": 2.0, "in_the_dopant's_sphere": 1.69, "in_its_neighbours'": 0.05}, "undoped_gap_eV": 2.866, "gap_change_eV": 0.315, "conduction_edge": {"shift_eV": 0.284, "weight_kept_percent": 91, "on_the_dopant_percent": 0.9, "minority_spin_over_majority_eV": 0.022}, "valence_edge": {"shift_eV": -0.031, "weight_kept_percent": 99, "on_the_dopant_percent": 0.2, "minority_spin_over_majority_eV": 0.015}, "gap_between_the_cell's_filled_and_empty_bands_at_the_k_points_run_eV": 0.782, "scattering_potential_for_electrons_eV_ang3": 41.0, "impurity_bands_in_the_gap": [{"spin": "majority", "mean_eV": 0.96, "range_eV": [0.85, 1.03], "filled_percent": 100, "on_the_dopant_percent": 79, "on_its_neighbours_percent": 7, "can_hold_electrons": 1}, {"spin": "majority", "mean_eV": 1.97, "range_eV": [1.9, 2.04], "filled_percent": 100, "on_the_dopant_percent": 70, "on_its_neighbours_percent": 22, "can_hold_electrons": 1}, {"spin": "majority", "mean_eV": 2.87, "range_eV": [2.83, 2.9], "filled_percent": 0, "on_the_dopant_percent": 77, "on_its_neighbours_percent": 19, "can_hold_electrons": 1}], "dopant's_own_levels": [{"shell": "d", "lies": "in the gap", "spin": "majority", "mean_eV": 0.96, "range_eV": [0.86, 1.03], "filled_percent": 100, "on_the_dopant_percent": 79}, {"shell": "d", "lies": "in the gap", "spin": "majority", "mean_eV": 1.97, "range_eV": [1.9, 2.04], "filled_percent": 100, "on_the_dopant_percent": 70}, {"shell": "d", "lies": "in the gap", "spin": "majority", "mean_eV": 2.87, "range_eV": [2.83, 2.9], "filled_percent": 0, "on_the_dopant_percent": 77}, {"shell": "d", "lies": "in the conduction band", "spin": "minority", "mean_eV": 3.88, "range_eV": [3.72, 3.98], "filled_percent": 0, "on_the_dopant_percent": 80}, {"shell": "d", "lies": "in the conduction band", "spin": "minority", "mean_eV": 4.47, "range_eV": [4.35, 4.57], "filled_percent": 0, "on_the_dopant_percent": 70}], "energies_looked_at_eV": [-1.2, 6.7], "notes": ["The cell's own gap is narrower than that between these edges, since other states lie between them."]}, "agreement": "The methods agree on the number of free carriers. At the undoped lattice the gap widens in HSE06, r²SCAN, TASK and LAK."}, "run_times": ["PBEsol relaxation of a doped cell in VASP, 12 runs (48 to 72 atoms): 290 to 1,901 s each on 8 vCPUs (AMD EPYC, Intel Xeon).", "r²SCAN relaxation of a doped cell in VASP, 10 runs (48 to 72 atoms): 764 to 4,969 s each on 32 vCPUs (AMD EPYC, Intel Xeon).", "r²SCAN stress of the doped cell in VASP (48 atoms): 1,581 s on 32 vCPUs (AMD EPYC).", "r²SCAN stress of the undoped cell in VASP (48 atoms): 935 s on 32 vCPUs (AMD EPYC).", "r²SCAN bands of the doped cell in VASP (48 atoms): 1,172 s on 32 vCPUs (AMD EPYC).", "r²SCAN bands of the undoped cell in VASP (48 atoms): 653 s on 32 vCPUs (AMD EPYC).", "TASK bands of the doped cell in VASP (48 atoms): 3,915 s on 32 vCPUs (AMD EPYC).", "TASK bands of the undoped cell in VASP (48 atoms): 643 s on 32 vCPUs (AMD EPYC).", "LAK bands of the doped cell in VASP (48 atoms): 2,311 s on 32 vCPUs (AMD EPYC).", "LAK bands of the undoped cell in VASP (48 atoms): 522 s on 32 vCPUs (AMD EPYC).", "HSE06 bands of the doped cell in VASP (48 atoms): 5,235 s on 32 vCPUs (AMD EPYC).", "HSE06 bands of the undoped cell in VASP (48 atoms): 1,216 s on 32 vCPUs (AMD EPYC)."]}